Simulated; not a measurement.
{"formula": "Ag2GeSe2S", "space_group": "Cmc2_1", "property": "band gap", "method": {"name": "HSE06, without phonons or spin–orbit coupling, but for the values that name the coupling", "program": "dft", "known_error": "In our tests on 80 compounds of Cu or Ag, HSE06 missed the measured gap by 0.35 eV on average, and was usually too narrow."}, "notes": ["Coordinates of k are in the reciprocal axes of the conventional cell."], "values": {"band_gap_eV": 1.07, "gap_type": "indirect", "valence_top_at": "zone-boundary point k = (1, 0, 0)", "conduction_bottom_at": "Γ", "least_direct_gap_eV": 1.35, "least_direct_gap_at": "Γ", "band_gap_with_spin_orbit_eV": 1.06}, "structure": {"cell": {"a": 12.1, "b": 7.221, "c": 6.56}, "sites": [["Ag", "8b", 0.1374, 0.1487, 0], ["Ge", "4a", 0, 0.3443, 0.4753], ["Se", "8b", 0.1634, 0.1963, 0.3926], ["S", "4a", 0, 0.3654, 0.8348]], "relaxed_in": "r²SCAN+rVV10", "starting_structure": "a calculated one from the Alexandria database"}, "ground_state": {"method": "r²SCAN+rVV10", "program": "dft", "energy_above_hull_meV_per_atom": 31, "band_gap_eV": 0.48, "magnetic_order": "none"}, "notes_on_the_results": {"notes": ["The gap with spin–orbit coupling is HSE06's, less the 0.01 eV that the coupling takes from the gap in r²SCAN on this structure."]}, "run_times": {"this_property": ["HSE06 single point with band energies (12 atoms, 64 k-points, bands at 1 k-point): 2.7 min on 16 vCPUs (AMD EPYC).", "r²SCAN single point, 2 runs (12 atoms): 11 s (36 k-points) and 29 s (120 k-points) on 4 vCPUs (AMD EPYC).", "r²SCAN single point with band energies (12 atoms, 96 k-points, bands at 93 k-points): 23 s on 16 vCPUs (AMD EPYC).", "r²SCAN single point with band energies (12 atoms, 96 k-points, bands at 8 k-points): 27 s on 4 vCPUs (AMD EPYC).", "r²SCAN+SOC single point with band energies (12 atoms, 60 k-points, with a search for the band edges over many further k-points): 4.7 min on 16 vCPUs (AMD EPYC).", "Together these used 2.1 vCPU-hours.", "Of these, the runs added for a study of the band edges with spin–orbit coupling (methods run: r²SCAN, r²SCAN+SOC) used 85 vCPU-minutes.", "A calculation may also rest on runs that weren't added for it."]}}